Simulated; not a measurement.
{"subject": "A step of wet etching: the Si–O bond of Si(OH)₃–OC(O)CH₃, attacked in water by HF, with 3 further water molecules", "context": "The cluster is a free molecule that stands for one site of deposited SiO₂, with no lattice to hold it. The etchant is met in dilute HF. Clusters and etchants are crossed systematically, so this needn't be a workable etch, and one step's rate isn't a film's etch rate.", "cluster_smiles": "CC(=O)[O:2][Si:1](O)(O)O", "etchant_smiles": "[FH:3]", "numbered_atoms": "1 is the centre, 2 leaves it, and 3 or an atom like it attacks. Protons on N, O, S and halogens are free to move, so the names are of the starting forms.", "total_charge": 0, "method": {"search": "A learned potential (OrbMol-v2), with a correction for the solvent that we fitted to DFT, searched at random for the complexes, intermediates and saddles, with protons passing directly or by way of the other molecules. It kept only paths on which the named etchant breaks the named bond, though a water may bind the centre too, and which leave the cluster's other bonds whole. So an attack by another of the molecules, on another bond or on a capping group may be faster. Most of that search ran on a quicker network that we taught to copy the potential, which then refined the lowest. All structures are closed shells, so no path by way of radicals, or of the solid's own electrons and holes, was searched.", "structures_and_vibrations": "B3LYP-D4 in PySCF, in a C-PCM continuum of water with SMD's radii (but at least 2 Å for metals), then converged the lowest candidates, followed each saddle downhill to both its ends by relaxations in short steps, and gave the vibrations, by differences of its forces. Its basis is def2-SVP on H to F, and def2-TZVP on heavier atoms without the main groups' f functions, with diffuse functions on N, chalcogens and halogens. Every structure, vibration and energy here is from DFT or beyond. ", "energies": "Final energies are single points by PySCF, in the def2-TZVPD basis with density fitting, in SMD's continuum of water at 25 °C, with SMD18's radii for Br and I and at least 2 Å for each metal. Elements past Kr have def2's scalar-relativistic core potentials, and there is no other relativity, no spin–orbit coupling and no counterpoise correction. The second continuum is C-PCM, with 1.2 times the van der Waals radii (1.32 Å for H, and at least 2.4 Å for metals) and no surface tensions. The values in a vacuum are on the same structures. There most ions with two or more negative charges don't bind their last electrons, which only the basis holds in. CCSD(T) is a composite estimate of its basis limit in a vacuum, with ωB97M-V's solvation energy added: Hartree–Fock in quadruple zeta, MP2's correlation extrapolated from triple and quadruple zeta (both by PySCF), and Psi4's DLPNO-CCSD(T) less its local MP2 in triple zeta, with its normal cut-offs, but for a tight one on pairs and looser ones on triples. The bases are jun-cc-pV(n+d)Z for H, B to F and Al to Cl, cc-pwCVnZ for the d block, and aug-cc-pwCVnZ less its highest diffuse shell for the heavier p block, with core potentials from Cu on. The d block's outer cores and the heavier p block's d shells are correlated, and other cores are frozen. On 14 small reactions of ours, the local approximation was 0.014 eV (0.6% of their mean size) from canonical CCSD(T) on average, and at most 0.04 eV (3%), and bound every complex a little too weakly.", "charges_and_bond_orders": "Charges, Wiberg's bond orders (both in intrinsic atomic orbitals) and frontier levels are ωB97M-V's in SMD. Atoms are numbered by their lines in that point's own structure, and angles are in degrees.", "free_energies": "A free energy adds to each method's energy the zero-point and thermal terms of a rigid rotor and harmonic oscillator, with Grimme's free-rotor entropy for soft modes, at 1 mol/L. Each state is the lowest arrangement that was found for it, with no symmetry number or entropy of conformers, so values are for one bond. Changes of conformer and of hydrogen bonds, the moves of protons away from an intermediate's centre or within the reactants' and products' complexes, and a metal's uptake of water are all taken to be fast.", "barriers_and_rates": "The barrier is the largest rise in free energy along the path, from the separate reactants, their complex, or any intermediate that is reached before that rise's top. B3LYP-D4, with estimated thermal terms, judges which minima off the path are so reached. But where such a minimum seemed deep enough to raise the barrier, and its way in lay within about 30 kJ/mol of that top, ωB97M-V at 25 °C settles it for all methods. Every method's barrier is along the path that is lowest by ωB97M-V, which needn't be its own lowest. Rates are Eyring's, with no tunnelling or recrossing. The continuum is that of pure water at 25 °C at every temperature, which is a rough stand-in for a hot or concentrated bath, and its own entropy is counted in the energy. Bringing molecules together costs a gas's entropy here, so a barrier from the separate reactants probably grows too fast with temperature, by roughly 15 kJ/mol in 100 K, and these rates give no reliable activation energy."}, "known_errors": "These calculations missed their check against measurements, in every method. On 31 measured rates of molecules in water, ωB97M-V's barriers are 13 kJ/mol (17%) off on average, which is over a hundredfold in rate. It orders 49 of 53 clearly different pairs of molecules' rates rightly, but its differences are about as far off as the measured ones are large. Against 19 etch rates of Si, Ge and their compounds, each taken as one site's barrier, it's 27 kJ/mol (30%) off, and orders only 16 of 21 clear pairs rightly, so it doesn't predict selectivities. Its 22 activation energies are 30 kJ/mol (51%) too low on average. No molecule tested an oxidation, fluoride's attack on Si, or any bond of Si or Ge but Si–O, and nothing tested HfO₂, ZrO₂, a low-k film or any III–V compound but AlN. For Si–O bonds, ωB97M-V's barriers are 13 kJ/mol (19%) too high on average for four methylsiloxanes with H₃O⁺ and OH⁻, but 30 (30%) too low against six etch rates of silica. In our own tests, three new searches in place of the one, with an earlier and less thorough way of following them up, moved 102 barriers by 4 kJ/mol (6%) on average, 13 of them by over 10, and by at most 26. Converging and vibrating the structures again in a triple-zeta basis on every atom moved 21 smaller cases' barriers by 1.2 kJ/mol (1.4%) on average, and by at most 4. The forces leave out the grid's response. Adding it, on a finer grid, moved 34 structures' free energies by 0.3 kJ/mol on average (0.4% of a typical barrier), and by at most 3.", "separate_reactants": {"about": "The zero of every level is the cluster alone at 1 mol/L, and the etchant together with its waters at 1 mol/L, each in the continuum.", "cluster": {"centre": "Si5", "centre's_charge": 1.97, "centre's_neighbours": [{"atoms": "Si5–O4", "group": "O(C), which leaves", "length_ang": 1.675, "bond_order": 0.62, "charge": -0.71, "hydrogen_bonds_accepted": 0}, {"atoms": "Si5–O6", "group": "OH", "length_ang": 1.623, "bond_order": 0.77, "charge": -0.91, "hydrogen_bonds_accepted": 0, "angle_from_the_leaving_atom": 105}, {"atoms": "Si5–O7", "group": "OH", "length_ang": 1.622, "bond_order": 0.77, "charge": -0.91, "hydrogen_bonds_accepted": 0, "angle_from_the_leaving_atom": 107}, {"atoms": "Si5–O8", "group": "OH", "length_ang": 1.627, "bond_order": 0.77, "charge": -0.91, "hydrogen_bonds_accepted": 0, "angle_from_the_leaving_atom": 111}], "highest_filled_eV": -10.875, "lowest_empty_eV": 0.649}, "etchant_with_its_waters": {"molecules": "HF + 3 H₂O", "highest_filled_eV": -11.694}}, "mechanism": "associative: the centre takes a new group, and the bond breaks afterwards", "lowest_path_found": [{"point": "the reactants' complex", "molecules": "SiC₂H₆O₅ + HF + 3 H₂O", "free_energy_at_25_C_kJ_per_mol": {"ωB97M-V": 17.9, "PBE0-D3(BJ)": 11.3, "r²SCAN-D4": 9.7, "LC-ωPBE-D3(BJ)": 17.0, "ωB97M-V in C-PCM": 19.4}, "energy_without_thermal_terms_by_ωB97M-V_kJ_per_mol": -37.0, "centre": "Si5", "centre's_charge": 1.95, "centre's_neighbours": [{"atoms": "Si5–O4", "group": "O(C), which leaves", "length_ang": 1.678, "bond_order": 0.62, "charge": -0.7, "hydrogen_bonds_accepted": 0}, {"atoms": "Si5–O6", "group": "OH", "length_ang": 1.642, "bond_order": 0.72, "charge": -0.89, "hydrogen_bonds_accepted": 1, "angle_from_the_leaving_atom": 110}, {"atoms": "Si5–O7", "group": "OH", "length_ang": 1.617, "bond_order": 0.8, "charge": -0.93, "hydrogen_bonds_accepted": 0, "angle_from_the_leaving_atom": 107}, {"atoms": "Si5–O8", "group": "OH", "length_ang": 1.613, "bond_order": 0.8, "charge": -0.93, "hydrogen_bonds_accepted": 0, "angle_from_the_leaving_atom": 103}]}, {"point": "saddle 1", "what": "Between the two ends of its descents, Si5–F9 forms, H20 moves from F9 to O10 and H21 moves from O10 to O11.", "unstable_mode_per_cm": "187i", "that_mode_mostly_changes": ["Si5–F9", "F9–H20"], "free_energy_at_25_C_kJ_per_mol": {"ωB97M-V": 39.1, "PBE0-D3(BJ)": 40.2, "r²SCAN-D4": 31.7, "LC-ωPBE-D3(BJ)": 41.0, "ωB97M-V in C-PCM": 47.6}, "energy_without_thermal_terms_by_ωB97M-V_kJ_per_mol": -17.3, "centre": "Si5", "centre's_charge": 1.92, "centre's_neighbours": [{"atoms": "Si5–O4", "group": "O(C), which leaves", "length_ang": 1.709, "bond_order": 0.56, "charge": -0.68, "hydrogen_bonds_accepted": 0}, {"atoms": "Si5–O6", "group": "OH", "length_ang": 1.639, "bond_order": 0.75, "charge": -0.91, "hydrogen_bonds_accepted": 0, "angle_from_the_leaving_atom": 99}, {"atoms": "Si5–O7", "group": "OH", "length_ang": 1.639, "bond_order": 0.75, "charge": -0.91, "hydrogen_bonds_accepted": 0, "angle_from_the_leaving_atom": 96}, {"atoms": "Si5–O8", "group": "OH", "length_ang": 1.639, "bond_order": 0.75, "charge": -0.91, "hydrogen_bonds_accepted": 0, "angle_from_the_leaving_atom": 99}, {"atoms": "Si5–F9", "group": "F", "length_ang": 2.28, "bond_order": 0.18, "charge": -0.64, "hydrogen_bonds_accepted": 1, "angle_from_the_leaving_atom": 176}], "other_changing_bonds": [{"atoms": "F9–H20", "length_ang": 1.269, "bond_order": 0.3}, {"atoms": "O10–H20", "length_ang": 1.103, "bond_order": 0.53}, {"atoms": "O10–H21", "length_ang": 1.043, "bond_order": 0.62}, {"atoms": "O11–H21", "length_ang": 1.485, "bond_order": 0.21}]}, {"point": "intermediate 1", "what": "an adduct", "molecules": "SiC₂H₇O₅F + 3 H₂O", "free_energy_at_25_C_kJ_per_mol": {"ωB97M-V": 8.3, "PBE0-D3(BJ)": 12.0, "r²SCAN-D4": 4.2, "LC-ωPBE-D3(BJ)": 12.8, "ωB97M-V in C-PCM": 8.6}, "energy_without_thermal_terms_by_ωB97M-V_kJ_per_mol": -64.1, "centre": "Si5", "centre's_charge": 1.92, "centre's_neighbours": [{"atoms": "Si5–O4", "group": "O(C), which leaves", "length_ang": 1.889, "bond_order": 0.39, "charge": -0.57, "hydrogen_bonds_accepted": 0}, {"atoms": "Si5–O6", "group": "OH", "length_ang": 1.668, "bond_order": 0.69, "charge": -0.89, "hydrogen_bonds_accepted": 1, "angle_from_the_leaving_atom": 84}, {"atoms": "Si5–O7", "group": "OH", "length_ang": 1.67, "bond_order": 0.69, "charge": -0.89, "hydrogen_bonds_accepted": 1, "angle_from_the_leaving_atom": 86}, {"atoms": "Si5–O8", "group": "OH", "length_ang": 1.657, "bond_order": 0.73, "charge": -0.92, "hydrogen_bonds_accepted": 0, "angle_from_the_leaving_atom": 87}, {"atoms": "Si5–F9", "group": "F", "length_ang": 1.698, "bond_order": 0.52, "charge": -0.64, "hydrogen_bonds_accepted": 0, "angle_from_the_leaving_atom": 178}]}, {"point": "saddle 2", "what": "Between the two ends of its descents, H24 moves from O12 to O6.", "unstable_mode_per_cm": "113i", "that_mode_mostly_changes": ["O12–H24", "O6–H24"], "free_energy_at_25_C_kJ_per_mol": {"ωB97M-V": 11.7, "PBE0-D3(BJ)": 5.4, "r²SCAN-D4": -1.4, "LC-ωPBE-D3(BJ)": 9.4, "ωB97M-V in C-PCM": 10.9}, "energy_without_thermal_terms_by_ωB97M-V_kJ_per_mol": -48.6, "centre": "Si5", "centre's_charge": 1.94, "centre's_neighbours": [{"atoms": "Si5–O4", "group": "O(C), which leaves", "length_ang": 1.87, "bond_order": 0.44, "charge": -0.66, "hydrogen_bonds_accepted": 0}, {"atoms": "Si5–O6", "group": "OH₂", "length_ang": 1.708, "bond_order": 0.59, "charge": -0.77, "hydrogen_bonds_accepted": 0, "angle_from_the_leaving_atom": 89}, {"atoms": "Si5–O7", "group": "OH", "length_ang": 1.666, "bond_order": 0.7, "charge": -0.88, "hydrogen_bonds_accepted": 1, "angle_from_the_leaving_atom": 89}, {"atoms": "Si5–O8", "group": "OH", "length_ang": 1.655, "bond_order": 0.74, "charge": -0.91, "hydrogen_bonds_accepted": 0, "angle_from_the_leaving_atom": 89}, {"atoms": "Si5–F9", "group": "F", "length_ang": 1.67, "bond_order": 0.52, "charge": -0.64, "hydrogen_bonds_accepted": 0, "angle_from_the_leaving_atom": 179}], "other_changing_bonds": [{"atoms": "O6–H24", "length_ang": 1.123, "bond_order": 0.5}, {"atoms": "O12–H24", "length_ang": 1.304, "bond_order": 0.33}]}, {"point": "intermediate 2", "what": "an adduct", "molecules": "SiC₂H₇O₅F + 3 H₂O", "free_energy_at_25_C_kJ_per_mol": {"ωB97M-V": 11.1, "PBE0-D3(BJ)": 5.0, "r²SCAN-D4": -1.6, "LC-ωPBE-D3(BJ)": 8.9, "ωB97M-V in C-PCM": 10.1}, "energy_without_thermal_terms_by_ωB97M-V_kJ_per_mol": -48.9, "centre": "Si5", "centre's_charge": 1.94, "centre's_neighbours": [{"atoms": "Si5–O4", "group": "O(C), which leaves", "length_ang": 1.868, "bond_order": 0.44, "charge": -0.66, "hydrogen_bonds_accepted": 0}, {"atoms": "Si5–O6", "group": "OH₂", "length_ang": 1.71, "bond_order": 0.58, "charge": -0.76, "hydrogen_bonds_accepted": 0, "angle_from_the_leaving_atom": 89}, {"atoms": "Si5–O7", "group": "OH", "length_ang": 1.666, "bond_order": 0.7, "charge": -0.88, "hydrogen_bonds_accepted": 1, "angle_from_the_leaving_atom": 89}, {"atoms": "Si5–O8", "group": "OH", "length_ang": 1.654, "bond_order": 0.74, "charge": -0.91, "hydrogen_bonds_accepted": 0, "angle_from_the_leaving_atom": 89}, {"atoms": "Si5–F9", "group": "F", "length_ang": 1.669, "bond_order": 0.52, "charge": -0.64, "hydrogen_bonds_accepted": 0, "angle_from_the_leaving_atom": 178}]}, {"point": "saddle 3", "what": "Between the two ends of its descents, Si5–O4 breaks and H16 moves from O6 to O3.", "unstable_mode_per_cm": "657i", "that_mode_mostly_changes": ["O3–H16", "O6–H16"], "free_energy_at_25_C_kJ_per_mol": {"ωB97M-V": 9.5, "PBE0-D3(BJ)": 3.5, "r²SCAN-D4": -3.9, "LC-ωPBE-D3(BJ)": 7.4, "ωB97M-V in C-PCM": 6.2}, "energy_without_thermal_terms_by_ωB97M-V_kJ_per_mol": -46.1, "note": "By ωB97M-V, with the thermal terms, it lies under a neighbouring minimum, and so is no barrier from that side.", "centre": "Si5", "centre's_charge": 1.94, "centre's_neighbours": [{"atoms": "Si5–O4", "group": "O(C), which leaves", "length_ang": 1.935, "bond_order": 0.39, "charge": -0.63, "hydrogen_bonds_accepted": 0}, {"atoms": "Si5–O6", "group": "OH₂", "length_ang": 1.692, "bond_order": 0.62, "charge": -0.79, "hydrogen_bonds_accepted": 0, "angle_from_the_leaving_atom": 87}, {"atoms": "Si5–O7", "group": "OH", "length_ang": 1.662, "bond_order": 0.7, "charge": -0.88, "hydrogen_bonds_accepted": 1, "angle_from_the_leaving_atom": 88}, {"atoms": "Si5–O8", "group": "OH", "length_ang": 1.65, "bond_order": 0.74, "charge": -0.91, "hydrogen_bonds_accepted": 0, "angle_from_the_leaving_atom": 88}, {"atoms": "Si5–F9", "group": "F", "length_ang": 1.662, "bond_order": 0.53, "charge": -0.64, "hydrogen_bonds_accepted": 0, "angle_from_the_leaving_atom": 179}], "other_changing_bonds": [{"atoms": "O3–H16", "length_ang": 1.251, "bond_order": 0.37}, {"atoms": "O6–H16", "length_ang": 1.159, "bond_order": 0.45}]}, {"point": "the products' complex", "molecules": "SiH₃O₃F + C₂H₄O₂ + 3 H₂O", "free_energy_at_25_C_kJ_per_mol": {"ωB97M-V": -23.5, "PBE0-D3(BJ)": -28.8, "r²SCAN-D4": -29.4, "LC-ωPBE-D3(BJ)": -21.4, "ωB97M-V in C-PCM": -25.7}, "energy_without_thermal_terms_by_ωB97M-V_kJ_per_mol": -79.2, "centre": "Si5", "centre's_charge": 2.0, "centre's_neighbours": [{"atoms": "Si5–O4", "group": "OH(C), which leaves", "length_ang": 3.838, "bond_order": 0, "charge": -0.55, "hydrogen_bonds_accepted": 0}, {"atoms": "Si5–O6", "group": "OH", "length_ang": 1.615, "bond_order": 0.8, "charge": -0.94, "hydrogen_bonds_accepted": 0}, {"atoms": "Si5–O7", "group": "OH", "length_ang": 1.628, "bond_order": 0.74, "charge": -0.91, "hydrogen_bonds_accepted": 1}, {"atoms": "Si5–O8", "group": "OH", "length_ang": 1.615, "bond_order": 0.79, "charge": -0.94, "hydrogen_bonds_accepted": 0}, {"atoms": "Si5–F9", "group": "F", "length_ang": 1.619, "bond_order": 0.61, "charge": -0.59, "hydrogen_bonds_accepted": 0}], "imaginary_modes_counted_as_real_per_cm": ["16i"]}], "barrier": {"at_25_C_kJ_per_mol": {"ωB97M-V": 39.1, "PBE0-D3(BJ)": 40.2, "r²SCAN-D4": 31.7, "LC-ωPBE-D3(BJ)": 41.0, "ωB97M-V in C-PCM": 47.6}, "range_over_the_methods_kJ_per_mol": 15.9, "that_range_as_percent_of_ωB97M-V's_barrier": 41, "by_ωB97M-V_it_runs": "from the separate reactants to saddle 1", "its_parts_by_ωB97M-V_kJ_per_mol": {"energy_in_a_vacuum": 1.4, "the_continuum": -18.8, "zero_point_energy": 5.2, "thermal_enthalpy": -0.7, "minus_T_times_entropy": 51.9}, "the_same_rise_by_the_structures'_B3LYP-D4_kJ_per_mol": 41.1}, "rates": [{"celsius": 25, "barrier_by_ωB97M-V_kJ_per_mol": 39.1, "log10_of_the_rate_per_second_with_1_mol_per_L_of_etchant": {"ωB97M-V": 5.9, "PBE0-D3(BJ)": 5.8, "r²SCAN-D4": 7.2, "LC-ωPBE-D3(BJ)": 5.6, "ωB97M-V in C-PCM": 4.5}, "log10_of_the_dilute_rate_constant_from_the_separate_reactants_by_ωB97M-V_L_per_mol_s": 5.9}, {"celsius": 80, "barrier_by_ωB97M-V_kJ_per_mol": 49.5, "log10_of_the_rate_per_second_with_1_mol_per_L_of_etchant": {"ωB97M-V": 5.6, "PBE0-D3(BJ)": 5.4, "r²SCAN-D4": 6.7, "LC-ωPBE-D3(BJ)": 5.3, "ωB97M-V in C-PCM": 4.3}}], "net_reaction": {"about": "That bond's reaction with the neutral reagent, between separate molecules in the continuum with no explicit water, each at 1 mol/L but for water, which is pure. Against eight measured equilibria, ωB97M-V's net reactions are 28 kJ/mol (109%) too favourable for the four in which HF replaces a borate's OH, and 6 (47%) off on average for the rest. Against the NBS tables (Wagman et al., J. Phys. Chem. Ref. Data 11, Suppl. 2, 1982), ωB97M-V in SMD hydrates a lone HF 14 kJ/mol (43%) too weakly, and a water 4 kJ/mol (16%) too strongly, which by itself makes the side with HF too high.", "smiles": "CC(=O)O[Si](O)(O)O + F >> CC(=O)O + O[Si](O)(O)F", "free_energy_at_25_C_kJ_per_mol": {"ωB97M-V": -57.5, "PBE0-D3(BJ)": -57.8, "r²SCAN-D4": -60.9, "LC-ωPBE-D3(BJ)": -57.1, "CCSD(T)": -57.7, "ωB97M-V in C-PCM": -55.1}, "energy_without_thermal_terms_by_ωB97M-V_kJ_per_mol": -50.1}, "other_saddles_or_held_points": {"about": "These are the structures' own B3LYP-D4 energies, with no thermal terms, above the reactants' complex. None is on the paths above.", "list": [{"between": ["the products' complex", "intermediate 1"], "is_a_saddle": true, "energy_kJ_per_mol": 5.2, "changing_bonds_ang": ["O–Si 2.29", "O–H 1.47", "O–H 1.05"]}]}, "starts_in_the_search": 8554, "series": ["Si(OH)₃ bound to a precursor's leftover group, in which what changes is the group that leaves", "Si(OH)₃–OC(O)CH₃ with each etchant"], "structures_ang": {"the separate cluster": ["C -2.534 -0.307 -0.201", "C -1.200 0.358 -0.082", "O -1.012 1.557 0.022", "O -0.172 -0.512 -0.095", "Si 1.450 -0.107 0.027", "O 1.809 0.582 -1.398", "O 2.284 -1.489 0.184", "O 1.727 0.811 1.341", "H -3.338 0.437 -0.191", "H -2.565 -0.892 -1.133", "H -2.659 -1.015 0.633", "H 2.705 0.912 -1.568", "H 2.269 -1.978 1.021", "H 1.236 1.642 1.439"], "the reactants' complex": ["C 0.413 -4.106 2.096", "C -0.145 -3.093 1.147", "O -1.052 -3.289 0.357", "O 0.462 -1.896 1.236", "Si 0.080 -0.530 0.341", "O 0.096 -0.887 -1.262", "O -1.361 -0.021 0.868", "O 1.318 0.464 0.627", "F -2.608 1.770 -0.572", "O 0.927 3.138 0.671", "O 0.418 1.215 -3.059", "O -0.780 2.964 -1.452", "H -0.106 -5.065 1.986", "H 0.309 -3.731 3.126", "H 1.490 -4.229 1.901", "H -0.548 -1.537 -1.588", "H -1.879 0.642 0.339", "H 1.187 1.446 0.667", "H -0.153 3.108 -0.698", "H 0.519 3.467 1.489", "H 1.729 3.674 0.551", "H 1.362 1.388 -3.198", "H 0.383 0.412 -2.493", "H -1.759 2.344 -0.996", "H -0.301 2.352 -2.086"], "saddle 1": ["C -0.070 -4.033 0.746", "C 0.074 -2.584 0.386", "O 0.685 -2.191 -0.603", "O -0.520 -1.768 1.241", "Si -0.628 -0.063 1.243", "O -1.408 0.152 -0.182", "O -1.514 0.037 2.618", "O 0.968 0.302 1.332", "F -0.840 2.203 1.377", "O 0.003 3.596 -0.347", "O 0.175 2.178 -2.433", "O 1.699 0.038 -1.907", "H 0.420 -4.671 0.002", "H 0.373 -4.201 1.740", "H -1.140 -4.285 0.819", "H -1.630 1.066 -0.409", "H -1.733 0.945 2.877", "H 1.174 1.244 1.423", "H 0.896 3.905 -0.118", "H -0.375 2.961 0.471", "H 0.085 3.011 -1.208", "H 0.695 1.347 -2.246", "H -0.706 1.881 -2.709", "H 1.285 -0.695 -1.399", "H 2.035 -0.376 -2.717"], "intermediate 1": ["C 1.957 1.750 0.631", "C 1.420 0.714 -0.297", "O 2.282 0.011 -0.947", "O 0.195 0.512 -0.491", "Si -1.410 1.149 0.273", "O -2.136 0.124 -0.825", "O -0.865 0.491 1.709", "O -0.946 2.668 -0.201", "F -2.881 1.669 0.943", "O -0.935 -2.417 -0.975", "O 0.233 -2.059 1.526", "O 1.211 -1.735 -2.425", "H 1.853 2.729 0.137", "H 3.015 1.564 0.847", "H 1.364 1.778 1.554", "H -1.430 -1.568 -1.001", "H -1.478 0.595 2.452", "H -1.583 3.363 0.022", "H -0.140 -1.161 1.683", "H 0.405 -2.056 -1.922", "H -0.537 -2.416 -0.072", "H -3.103 0.117 -0.774", "H -0.108 -2.603 2.252", "H 1.785 -2.510 -2.530", "H 1.834 -0.709 -1.569"], "saddle 2": ["C 3.884 0.352 1.143", "C 2.631 -0.051 0.422", "O 2.374 -1.245 0.167", "O 1.842 0.924 0.085", "Si 0.166 1.012 -0.739", "O 0.240 -0.675 -0.999", "O -0.475 1.568 0.694", "O 0.803 2.041 -1.867", "F -1.336 1.050 -1.469", "O -3.667 -1.396 -0.108", "O -3.000 0.749 1.427", "O -1.612 -2.137 -1.565", "H 3.612 0.890 2.065", "H 4.454 1.052 0.512", "H 4.498 -0.523 1.385", "H 1.049 -1.145 -0.583", "H 0.152 1.657 1.427", "H 1.741 2.249 -1.749", "H -3.422 -0.636 0.482", "H -3.966 -2.100 0.488", "H -2.416 -1.868 -1.016", "H -2.971 0.542 2.374", "H -2.089 1.054 1.202", "H -0.624 -1.335 -1.281", "H -1.867 -2.030 -2.496"], "intermediate 2": ["C 3.886 0.354 1.139", "C 2.628 -0.050 0.428", "O 2.364 -1.245 0.186", "O 1.842 0.925 0.084", "Si 0.168 1.015 -0.739", "O 0.244 -0.674 -0.996", "O -0.476 1.572 0.693", "O 0.805 2.041 -1.869", "F -1.332 1.048 -1.471", "O -3.678 -1.391 -0.114", "O -2.995 0.742 1.435", "O -1.614 -2.141 -1.568", "H 3.621 0.901 2.057", "H 4.455 1.046 0.499", "H 4.497 -0.521 1.385", "H 1.048 -1.146 -0.568", "H 0.150 1.660 1.427", "H 1.743 2.250 -1.750", "H -3.427 -0.636 0.481", "H -3.988 -2.093 0.478", "H -2.419 -1.871 -1.025", "H -2.955 0.524 2.379", "H -2.087 1.051 1.204", "H -0.609 -1.324 -1.277", "H -1.868 -2.038 -2.500"], "saddle 3": ["C 3.794 0.506 1.299", "C 2.557 0.107 0.560", "O 2.259 -1.116 0.420", "O 1.831 1.040 0.068", "Si 0.154 0.985 -0.895", "O 0.329 -0.698 -0.902", "O -0.552 1.700 0.429", "O 0.873 1.884 -2.077", "F -1.294 0.908 -1.709", "O -3.744 -1.290 -0.387", "O -3.037 0.794 1.239", "O -1.535 -2.290 -1.531", "H 3.549 1.288 2.032", "H 4.503 0.940 0.576", "H 4.255 -0.358 1.793", "H 1.220 -1.096 -0.276", "H 0.037 1.899 1.171", "H 1.800 2.116 -1.923", "H -3.494 -0.557 0.232", "H -4.243 -1.921 0.153", "H -1.361 -3.174 -1.170", "H -2.947 0.528 2.166", "H -2.146 1.128 0.981", "H -0.435 -1.350 -1.164", "H -2.369 -1.973 -1.084"], "the products' complex": ["C 3.325 -3.211 2.039", "C 2.619 -2.076 1.360", "O 3.195 -1.245 0.656", "O 1.318 -2.048 1.584", "Si 0.567 0.997 -0.629", "O 0.061 2.512 -0.395", "O -0.044 -0.118 0.389", "O 2.177 0.952 -0.502", "F 0.118 0.574 -2.125", "O -2.261 3.293 -1.510", "O -2.592 -0.622 0.396", "O -3.458 0.780 -1.757", "H 4.402 -3.170 1.840", "H 2.910 -4.164 1.676", "H 3.136 -3.162 3.123", "H -0.789 2.826 -0.800", "H 0.855 -1.290 1.112", "H 2.575 0.139 -0.091", "H -3.109 0.375 -2.566", "H -2.143 3.774 -2.346", "H -2.953 -0.111 -0.378", "H -1.038 -0.312 0.420", "H -3.040 -0.257 1.175", "H -2.783 3.889 -0.948", "H -3.047 1.674 -1.722"]}, "run_times": ["search by a learned potential (OrbMol-v2) plus a model of solvation (25 atoms): 776 s on 32 vCPUs (AMD EPYC).", "convergence of saddles, with the descents to their ends, by B3LYP-D4 in C-PCM water, in PySCF, 5 runs (25 atoms): 473 to 860 s each on 8 vCPUs (AMD EPYC).", "relaxation of the lowest candidates by B3LYP-D4 in C-PCM water, in PySCF, 6 runs (25 atoms): 39 to 418 s each on 8 vCPUs (AMD EPYC).", "vibrations by B3LYP-D4 in C-PCM water, in PySCF, 9 runs (14 to 25 atoms): 160 to 807 s each on 16 vCPUs (AMD EPYC, Intel Xeon).", "def2-TZVPD single points in PySCF, in four functionals in SMD water, and in ωB97M-V also in C-PCM and a vacuum, 17 runs (2 to 25 atoms): 11 to 1,146 s each on 4 vCPUs (AMD EPYC, Intel Xeon).", "search by a learned potential (OrbMol-v2) plus a model of solvation, 2 runs (11 to 14 atoms): 91 to 238 s each on 16 vCPUs (AMD EPYC).", "relaxation of the lowest candidates by B3LYP-D4 in C-PCM water, in PySCF, 5 runs (2 to 14 atoms): 12 to 159 s each on 4 vCPUs (AMD EPYC).", "vibrations by B3LYP-D4 in C-PCM water, in PySCF, 4 runs (2 to 11 atoms): 7 to 113 s each on 4 vCPUs (AMD EPYC).", "search by a learned potential (OrbMol-v2) plus a model of solvation, 3 runs (2 to 8 atoms): 11 to 142 s each on 4 vCPUs (AMD EPYC)."]}